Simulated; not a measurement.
{"series": "Capture at the (-3/-4) level of defects on a site of Zr in monoclinic ZrO₂", "what_changes": "the atom that is put in", "about": "These values are gathered from the members' own records, and the series may have further members that aren't given here. A pair of members is compared in the methods that have both. The methods disagree on it if two put it in opposite orders, each by more than any stated margin, and it's otherwise too close to tell if one is within that margin. Signs are counted likewise. A percentage is null where the mean size is within the margin. Agreement between methods doesn't show that they're right.", "quantities": [{"quantity": "the level above the valence band, in eV", "methods_and_checks": ["DFT, in supercells of 120 to 224 sites, with the screened hybrid HSE06, r²SCAN with 1/ε∞ of exact exchange (DD-r²SCAN), the middle-range hybrid HISS and plain r²SCAN. Each has its own band edges and its own curves, along the line between the two charges' minima. A small v is a vacancy. HSE06's levels passed their lab check, missing 55 measured ones, mostly in Si, Ge and GaN, by 0.13 eV on average (10% of the gap), while HISS's and r²SCAN's failed it. HSE06's differences within a host missed by 0.14 eV, nearly their own mean size, its only three in oxides were about 0.4 eV too shallow, and no gate oxide or silicon nitride was checked."], "members": [{"member": "v_Zr", "note": "-3 is never the stable charge. Its own record has further notes.", "HSE06": 1.76, "DD-r²SCAN": 2.21, "HISS": 2.37, "r²SCAN": 1.06}, {"member": "Pd_Zr", "note": "Its own record has further notes. In Pd_Zr(-4), Pd has left its site.", "HSE06": 4.57, "DD-r²SCAN": 5.11, "HISS": 5.56, "r²SCAN": 3.69}, {"member": "Hg_Zr", "note": "-3 is never the stable charge. Its own record has further notes. In Hg_Zr(-4), Hg has left its site.", "HSE06": 3.77, "DD-r²SCAN": 4.13, "HISS": 4.47, "r²SCAN": 2.91}], "agreement": {"margin": 0.03, "all methods": {"on_each_member's_sign": {"agree": 3, "disagree": 0}, "on_each_pair's_order": {"agree": 3, "disagree": 0}}, "DD-r²SCAN against HSE06": {"on_each_member's_sign": {"agree": 3, "disagree": 0}, "on_each_pair's_order": {"agree": 3, "disagree": 0}, "mean_difference": 0.45, "mean_absolute_difference_as_percent_of_the_mean_size": 13.4, "mean_absolute_difference_in_changes_between_members_as_percent_of_their_mean_size": 6.4}, "HISS against HSE06": {"on_each_member's_sign": {"agree": 3, "disagree": 0}, "on_each_pair's_order": {"agree": 3, "disagree": 0}, "mean_difference": 0.767, "mean_absolute_difference_as_percent_of_the_mean_size": 22.8, "mean_absolute_difference_in_changes_between_members_as_percent_of_their_mean_size": 13.5}, "r²SCAN against HSE06": {"on_each_member's_sign": {"agree": 3, "disagree": 0}, "on_each_pair's_order": {"agree": 3, "disagree": 0}, "mean_difference": -0.813, "mean_absolute_difference_as_percent_of_the_mean_size": 24.2, "mean_absolute_difference_in_changes_between_members_as_percent_of_their_mean_size": 6.4}}}, {"quantity": "the mean of the two charges' relaxation energies, in eV", "methods_and_checks": ["DFT, in supercells of 120 to 224 sites, with the screened hybrid HSE06, r²SCAN with 1/ε∞ of exact exchange (DD-r²SCAN), the middle-range hybrid HISS and plain r²SCAN. Each has its own band edges and its own curves, along the line between the two charges' minima. A small v is a vacancy. These missed their lab check: 20 in HSE06, mostly in GaN, were too large by 0.17 eV on average (53% of their mean), as an offset and not a factor, though changes within a host were good to 28%."], "members": [{"member": "v_Zr", "note": "-3 is never the stable charge. Its own record has further notes. r²SCAN's rests on an extended curve.", "HSE06": 1.49, "DD-r²SCAN": 1.57, "HISS": 1.71, "r²SCAN": 1.32}, {"member": "Pd_Zr", "note": "Its own record has further notes. In Pd_Zr(-4), Pd has left its site.", "HSE06": 1.77, "DD-r²SCAN": 1.85, "HISS": 1.96, "r²SCAN": 1.57}, {"member": "Hg_Zr", "note": "-3 is never the stable charge. Its own record has further notes. In Hg_Zr(-4), Hg has left its site.", "HSE06": 1.44, "DD-r²SCAN": 1.46, "HISS": 1.56, "r²SCAN": 1.28}], "agreement": {"margin": 0.03, "all methods": {"on_each_member's_sign": {"agree": 3, "disagree": 0}, "on_each_pair's_order": {"agree": 3, "disagree": 0}}, "DD-r²SCAN against HSE06": {"on_each_member's_sign": {"agree": 3, "disagree": 0}, "on_each_pair's_order": {"agree": 3, "disagree": 0}, "mean_difference": 0.06, "mean_absolute_difference_as_percent_of_the_mean_size": 3.8, "mean_absolute_difference_in_changes_between_members_as_percent_of_their_mean_size": 18.2}, "HISS against HSE06": {"on_each_member's_sign": {"agree": 3, "disagree": 0}, "on_each_pair's_order": {"agree": 3, "disagree": 0}, "mean_difference": 0.177, "mean_absolute_difference_as_percent_of_the_mean_size": 11.3, "mean_absolute_difference_in_changes_between_members_as_percent_of_their_mean_size": 30.3}, "r²SCAN against HSE06": {"on_each_member's_sign": {"agree": 3, "disagree": 0}, "on_each_pair's_order": {"agree": 3, "disagree": 0}, "mean_difference": -0.177, "mean_absolute_difference_as_percent_of_the_mean_size": 11.3, "mean_absolute_difference_in_changes_between_members_as_percent_of_their_mean_size": 12.1}}}, {"quantity": "the classical barrier to capturing an electron, in eV, where the level is in the gap and the curves give one under 2.5", "methods_and_checks": ["DFT, in supercells of 120 to 224 sites, with the screened hybrid HSE06, r²SCAN with 1/ε∞ of exact exchange (DD-r²SCAN), the middle-range hybrid HISS and plain r²SCAN. Each has its own band edges and its own curves, along the line between the two charges' minima. A small v is a vacancy. These missed their lab check: half of 16 in HSE06 were 0.12 to 2.3 eV where the measured activation energy is under 0.09, so a high one doesn't show that the real capture is slow."], "members": [{"member": "v_Zr", "note": "-3 is never the stable charge. Its own record has further notes.", "HSE06": 0.51, "DD-r²SCAN": 0.69, "HISS": 0.6, "r²SCAN": 0.41}, {"member": "Pd_Zr", "note": "Its own record has further notes. In Pd_Zr(-4), Pd has left its site."}, {"member": "Hg_Zr", "note": "-3 is never the stable charge. Its own record has further notes. In Hg_Zr(-4), Hg has left its site.", "HSE06": 0.0, "DD-r²SCAN": 0.02, "HISS": 0.0, "r²SCAN": 0.0}]}, {"quantity": "the classical barrier to capturing a hole, in eV, where the level is in the gap and the curves give one under 2.5", "methods_and_checks": ["DFT, in supercells of 120 to 224 sites, with the screened hybrid HSE06, r²SCAN with 1/ε∞ of exact exchange (DD-r²SCAN), the middle-range hybrid HISS and plain r²SCAN. Each has its own band edges and its own curves, along the line between the two charges' minima. A small v is a vacancy. These missed their lab check: half of 16 in HSE06 were 0.12 to 2.3 eV where the measured activation energy is under 0.09, so a high one doesn't show that the real capture is slow."], "members": [{"member": "v_Zr", "note": "-3 is never the stable charge. Its own record has further notes. HSE06's, DD-r²SCAN's, HISS's and r²SCAN's rest on an extended curve.", "HSE06": 0.02, "DD-r²SCAN": 0.09, "HISS": 0.11, "r²SCAN": 0.0}, {"member": "Pd_Zr", "note": "Its own record has further notes. In Pd_Zr(-4), Pd has left its site. HSE06's rests on an extended curve."}, {"member": "Hg_Zr", "note": "-3 is never the stable charge. Its own record has further notes. In Hg_Zr(-4), Hg has left its site."}]}]}